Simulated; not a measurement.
{"formula": "ScTiCu4Ga2", "space_group": "P4/mmm", "property": "orbital make-up of the electronic states", "method": {"name": "r²SCAN, with Löwdin's projections of the states", "program": "our DFT code", "known_error": "In our tests on 61 crystals, our DFT code and VASP agreed within 0.05 eV on a centre and 1 point on a share nine times in ten, but another choice of orbitals often changes a share by 10 to 60% of itself, and typically moves a centre by 0.1 eV, or by 0.3 for an early metal's d and 0.7 for a metal's p."}, "notes": ["Our DFT code projects the states on free atoms' orbitals, made orthogonal by Löwdin's method, and our own script averages over energy, so counts and shares are approximate.", "A shell's centre is the mean energy of the middle 80% of its filled states, over all its element's atoms, and its marks are the means around their 10% and 90% points. Its count includes its share of the bonds, so a formally empty shell has one too.", "Energies are from the Fermi level, and states are counted down to −12 eV, or −17 for Sc 3d, Ti 3d, Ga 4s and Ga 4p. A shell may have gaps between its marks, so its centre is a mean and needn't be a level. Weight in a distant band can pull a mark far out, and the centre too.", "Densities of states are of both spins, and are converged to about 5%, except beside narrow peaks and in dips. Those at the Fermi level are averaged over about 0.1 eV, so beside a steep edge they take in its tail.", "The rest of the states lies in shells that aren't named, such as most elements' outer s, or in no orbital, as between the atoms. Most metals' empty p shells aren't projected on, so their neighbours' counts and shares take in part of that weight.", "The d shell of Sc is wide enough to take in part of the neighbours' states, so its weight in the filled states and at the Fermi level can be too high."], "values": {"filled_shells": {"Sc 3d": {"electrons_per_atom": 2.1, "centre_eV": -2.5, "lower_mark_eV": -6.0, "upper_mark_eV": -0.4}, "Ti 3d": {"electrons_per_atom": 3.1, "centre_eV": -2.27, "lower_mark_eV": -5.3, "upper_mark_eV": -0.4}, "Cu 3d": {"electrons_per_atom": 9.7, "centre_eV": -3.75, "lower_mark_eV": -4.6, "upper_mark_eV": -2.8}, "Ga 4s": {"electrons_per_atom": 1.2, "centre_eV": -7.47, "lower_mark_eV": -9.3, "upper_mark_eV": -2.8}, "Ga 4p": {"electrons_per_atom": 3.0, "centre_eV": -3.47, "lower_mark_eV": -6.2, "upper_mark_eV": -1.0}}, "states_at_the_fermi_level_per_eV_per_atom": 0.25, "mean_states_per_eV_per_atom_in_ranges_from_the_fermi_level": {"−1.5 to 0 eV": 0.42, "−0.3 to 0 eV": 0.25, "0 to 0.3 eV": 0.28, "0 to 1.5 eV": 0.56}, "shares_at_the_fermi_level_percent": {"Ti 3d": 35, "Sc 3d": 21, "Ga 4p": 17, "Cu 3d": 13, "Ga 4s": 1, "the rest": 14}, "states_at_the_fermi_level_per_eV_per_atom_of_its_element": {"Sc 3d": 0.41, "Ti 3d": 0.7, "Cu 3d": 0.063, "Ga 4s": 0.014, "Ga 4p": 0.16}}, "structure": {"cell": {"a": 4.274, "c": 6.045}, "sites": [["Sc", "1a", 0, 0, 0], ["Ti", "1d", 0.5, 0.5, 0.5], ["Cu", "4i", 0, 0.5, 0.262], ["Ga", "1b", 0, 0, 0.5], ["Ga", "1c", 0.5, 0.5, 0]], "relaxed_in": "r²SCAN", "starting_structure": "a calculated one from the Open Quantum Materials Database"}, "ground_state": {"method": "r²SCAN", "program": "our DFT code", "energy_above_hull_meV_per_atom": 10, "magnetic_order": "none"}, "notes_on_the_results": {"notes": ["Within 1.5 eV of the Fermi level the density of states, per eV and atom and averaged over about 0.1 eV, is highest (0.97) at +1.05 eV. Within 1.5 eV of the Fermi level it is lowest (0.24) at −0.05 eV."]}, "run_times": {"this_property": ["Our DFT code, r²SCAN single point with density of states (8 atoms, 384 k-points, 2,475-point k-mesh for the density of states): 41 s on 4 vCPUs (AMD EPYC)."]}}